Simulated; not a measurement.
{"formula": "Pd8AuSi2", "space_group": "P1", "property": "plasma frequency and Fermi velocity", "method": {"name": "r²SCAN", "program": "The DFT code and BoltzTraP2 26.3.1", "known_error": "In our tests on 28 metals, its plasma frequencies missed the measured ones by 13% in the median and were mostly too high, most of all in the magnets Fe and FeSn, at 1.7 and 2.6 times the measured."}, "notes": ["BoltzTraP2 interpolated the bands from 5050 irreducible k-points. The sums over the Fermi surface are at 300 K, without spin–orbit coupling. The plasma frequency is Drude's, unscreened. All electrons are taken to have one mean free path λ, which isn't calculated. Correlations that make electrons heavier are left out."], "values": {"plasma_frequency_eV": 3.97, "rms_fermi_velocity_1e5_m_per_s": 4.83, "resistivity_times_mean_free_path_1e-16_ohm_m2": 15.8, "lowest_plasma_frequency_eV": 3.12, "highest_plasma_frequency_eV": 4.51, "resistivity_times_mean_free_path_along_best_axis_1e-16_ohm_m2": 12.6, "resistivity_times_mean_free_path_along_worst_axis_1e-16_ohm_m2": 24.0}, "structure": {"cell": {"a": 4.708, "b": 5.652, "c": 7.151, "alpha": 111.5, "beta": 102.55, "gamma": 99.85}, "sites": [["Pd", "1a", 0, 0, 0], ["Pd", "1a", 0.0215, 0.8426, 0.3779], ["Pd", "1a", 0.0583, 0.497, 0.9676], ["Pd", "1a", 0.3904, 0.8272, 0.778], ["Pd", "1a", 0.4162, 0.2845, 0.7202], ["Pd", "1a", 0.542, 0.0311, 0.3339], ["Pd", "1a", 0.5891, 0.3459, 0.1336], ["Pd", "1a", 0.7839, 0.5901, 0.5924], ["Au", "1a", 0.1732, 0.3928, 0.3802], ["Si", "1a", 0.62, 0.7002, 0.0409], ["Si", "1a", 0.828, 0.0536, 0.6758]], "relaxed_in": "r²SCAN", "starting_structure": "a calculated one from the Alexandria database"}, "ground_state": {"method": "r²SCAN", "program": "dft", "energy_above_hull_meV_per_atom": 70, "magnetic_order": "none"}, "notes_on_the_results": {"notes": ["The plasma frequency is 4.51 eV at 12° from a, 4.14 at 13° from the normal to the ab plane and 3.12 at 25° from [01−1], with a root mean square of 3.97. On their own k-mesh, these sums have 0.39 states per eV and atom at the Fermi level.", "The resistivity times λ is 12.6 × 10⁻¹⁶ Ω m² at 11° from a, 14.6 at 14° from the normal to the ab plane and 24.0 at 23° from [01−1], with a harmonic mean of 15.8."]}, "run_times": {"this_property": ["r²SCAN single point with band energies, 13 runs (11 atoms, 300 k-points): from 24 s (bands at 320 k-points) to 2.3 min (bands at 901 k-points) on 16 vCPUs, summing to 17 min.", "BoltzTraP2, band interpolation and Boltzmann transport, 3 runs (11 atoms, 6 bands): from 7 s (244 irreducible k-points) to 17 s (1,802 irreducible k-points) on 4 vCPUs (AMD EPYC), summing to 32 s.", "BoltzTraP2, band interpolation and Boltzmann transport (11 atoms, 6 bands, 5,050 irreducible k-points): 57 s on 32 vCPUs (AMD EPYC).", "Together these used 5.2 vCPU-hours."]}}